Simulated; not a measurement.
{"formula": "CdZn4Te4S", "space_group": "Imm2", "property": "point defect", "of": {"defect": "S on Te's site", "site": ["Te", "4d", 0, 0.1009, 0.3018]}, "method": {"name": "r²SCAN+rVV10 supercell at one k-point, searched from several starting structures in PBEsol, corrected for its size, and set against HSE06's band edges", "program": "VASP 6.6.1, with our DFT code for the band edges and the permittivity, and pydefect 0.10.1 for the correction", "known_error": "This sort of defect wasn't checked systematically, but donors' levels deeper than 0.1 eV were 0.4 eV from measured ones on average, and anion vacancies' 0.6 eV; formation energies were 0.5 eV off for Schottky and Frenkel pairs, nearly all in halides, and a like calculation of neutral oxygen vacancies was 0.8 eV off."}, "notes": ["Charges from +2 to −2 were calculated, in a supercell of 50 atoms whose images lie 10.5 Å apart. There, at one mean-value k-point, away from Γ, VASP relaxed 18 defect structures with PBEsol, and then, with r²SCAN+rVV10, the best at each charge that the defect held. A relaxation stops, often at its first step in the second functional, once it is predicted to gain under 4 meV more in the first or 8 meV in the second, and that gain is counted. One that runs out of steps may have up to 50 meV left. The size correction (after Kumagai and Oba) uses a static permittivity of 10.2 to 10.3 by axis. Of two sites it is on the one that is lowest at a charge of 0, by 0.03 eV in PBEsol. Its other charges were started only there, and on another site its levels may differ.", "An electron that might trap itself beside it wasn't sought. Only the nearest neighbours are listed, so longer bonds may be left out.", "The remaining notes are on the crystal's structure and ground state.", "The gap in r²SCAN+rVV10 is typically 20 to 30% too narrow, by our tests.", "With spin–orbit coupling a gap in r²SCAN+rVV10 is usually too narrow, so it needn't be nearer the real one than the gap without."], "caution": "Some of these results are doubtful; see the notes after them.", "structure": {"cell": {"a": 4.276, "b": 21.19, "c": 6.039}, "sites": [["Cd", "2a", 0, 0, 0], ["Zn", "4d", 0, 0.2031, 0.0543], ["Zn", "4d", 0, 0.4078, 0.0528], ["Te", "4d", 0, 0.1009, 0.3018], ["Te", "4d", 0, 0.3045, 0.3023], ["S", "2b", 0, 0.5, 0.2638]], "relaxed_in": "r²SCAN+rVV10", "starting_structure": "a calculated one, made by putting other elements into a structure from the Materials Project or the Crystallography Open Database and relaxing it with the learned potential PET-OMat"}, "values": {"host_band_gap_eV": 2.01, "stable_charges": [0], "transition_levels": [], "formation_energy_with_fermi_level_at_valence_band_top_eV": {"0": 0.36}, "formation_energy_with_fermi_level_in_mid_gap_eV": 0.36, "growth_for_these_energies": {"favours_the_defect": "most", "chemical_potentials_from_elements_at_0_K_eV": {"S": -1.91, "Te": -1.03}, "in_equilibrium_with": ["the phases into which the crystal would decompose, in its place", "solid ZnS from the Materials Project", "solid ZnTe from the Materials Project"]}}, "ground_state": {"method": "r²SCAN+rVV10", "program": "our DFT code", "energy_above_hull_meV_per_atom": 28, "magnetic_order": "none"}, "notes_on_the_results": {"notes": ["Aligned by the mean electrostatic potential, HSE06's valence-band top lies 0.26 eV below r²SCAN+rVV10's, and its conduction-band bottom 0.22 eV above r²SCAN+rVV10's, whose gap is 1.53 eV with the supercell's settings. These values leave out spin–orbit coupling, which narrows the ground state's gap by 0.20 eV. Unless it is said below, a deep level stays put while those edges move, so its depth changes by that edge's shift.", "The defect is neutral at every Fermi level, with no level in the gap.", "At a charge of 0, it has 3 Zn at 2.39 Å and 1 Cd at 2.62 Å, where Te had 3 Zn at 2.63 Å and 1 Cd at 2.81 Å.", "These energies put the crystal 28 meV per atom above its competing phases of other formulas, which is within the functional's error, so it is taken as level with them, which narrows the chemical potentials' range or fixes them.", "With the Fermi level at the valence-band top, the formation energy is 2.73 eV at a charge of +2. By these runs that charge is never stable, and in a larger cell the defect may not keep it."]}, "run_times": {"this_property": ["Our DFT code, r²SCAN single point (10 atoms, 36 k-points): 5 s on 4 vCPUs (AMD EPYC 9R45).", "Our DFT code, r²SCAN single point (10 atoms, 200 k-points): 8 s on 16 vCPUs (Intel Xeon).", "Our DFT code, r²SCAN single point with band energies, 3 runs (10 atoms): from 15 s (36 k-points, bands at 4 k-points) to 32 s (36 k-points, bands at 60 k-points) on 4 vCPUs (Intel Xeon), summing to 68 s.", "Our DFT code, HSE06 single point with band energies (10 atoms, 48 k-points, bands at 1 k-point): 57 s on 16 vCPUs (AMD EPYC).", "Our DFT code, r²SCAN DFPT Γ-point phonons, permittivity and Born charges with their ground state (10 atoms, 64 k-points, 432-point k-mesh for the density and further k-points of its own for the field's response): 7 s on one H100 GPU.", "pydefect, finite-size charge corrections, 14 runs: 2 to 4 s each on 4 vCPUs, summing to 40 s.", "Its runs, timed or not, include those on the perfect crystal, and any on an element, but not those behind its hull of competing phases."]}}